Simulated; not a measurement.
{"formula": "Tl3Fe2Se4", "space_group": "C2/m", "property": "electric field gradients and quadrupole couplings", "method": {"name": "r²SCAN+rVV10", "program": "dft", "known_error": "In our tests on 74 crystals, none a known magnet or with a U, 83 quadrupole couplings lay typically 10% from the measured ones, but small ones can be far off, and in four salts with nearly degenerate d orbitals Fe's Mössbauer splittings were mostly 1.6 to 3 times too large."}, "notes": ["The gradients are for atoms at rest. Vzz is the tensor's principal value of largest size. A site's number counts its element's sites in the structure's order.", "Spin–orbit coupling is left out, which can move the gradients at and beside Tl. In our tests it moved some heavy elements' by next to nothing, and Bi's in Bi₂Se₃ by over half.", "We haven't compared a gradient at Tl1 and Tl2 with measurement, so the known error doesn't cover it.", "The gradients are those of the magnetic state, whose order, uneven filling of the orbitals or slight distortion can give a site a gradient or an asymmetry that the structure's symmetry forbids. Where it makes a site's atoms differ, the largest is given.", "The remaining notes are on the crystal's structure and ground state.", "r²SCAN's large moments can open a gap in a chalcogenide or pnictide of Fe, Co or Ni that is really a metal, as FeSe is, though a real gap may also be over twice as wide.", "r²SCAN+rVV10 can choose the wrong magnetic order, or give one to a crystal that really has none."], "caution": "Some of these results are doubtful; see the notes after them.", "structure": {"cell": {"a": 14.887, "b": 3.992, "c": 9.41, "beta": 120.11}, "sites": [["Tl", "2a", 0, 0, 0], ["Tl", "4i", 0.3719, 0, 0.2525], ["Fe", "4i", 0.2992, 0, 0.6165], ["Se", "4i", 0.1163, 0, 0.4109], ["Se", "4i", 0.3055, 0, 0.8707]], "relaxed_in": "r²SCAN+rVV10", "starting_structure": "a calculated one from the Alexandria database"}, "values": {"sites": {"Tl1": {"Vzz_1e21_V_per_m2": 14.4, "asymmetry": 0.8}, "Tl2": {"Vzz_1e21_V_per_m2": -14.8, "asymmetry": 0.97}, "Fe": {"Vzz_1e21_V_per_m2": 5.0, "asymmetry": 0.67, "Vzz_axis": "at 46° to its shortest bond (to Se)"}, "Se1": {"Vzz_1e21_V_per_m2": -6.28, "asymmetry": 0.09}, "Se2": {"Vzz_1e21_V_per_m2": -3.88, "asymmetry": 0.89}}}, "ground_state": {"method": "r²SCAN+rVV10", "program": "dft", "energy_above_hull_meV_per_atom": 9, "magnetic_order": "antiferromagnetic"}, "notes_on_the_results": {"notes": ["By Löwdin's projections, Fe's d orbitals hold 6.45 electrons, and dxy + dx²−y² − (dxz + dyz)/2 − dz² is +0.23, with z along the axis of Vzz. These counts move charge from anions to cations, so they compare only between sites with like neighbours, and to about 0.03 electron. A positive imbalance makes Vzz more positive, but uneven p orbitals, which aren't counted, often outweigh it.", "Where the asymmetry is near 1, Vzz's sign and axis say little.", "The remaining notes are on the crystal's structure and ground state.", "In its magnetic order, a distortion strains the crystal by up to 1.8% and shifts atoms by up to 0.09 Å, which is averaged out in the structure that is given."]}, "run_times": {"this_property": ["r²SCAN+rVV10 single point with electric field gradients (18 atoms, 80 k-points, spin-polarised): 44 s on 16 vCPUs (Intel Xeon).", "r²SCAN+rVV10 single point (18 atoms, 80 k-points, spin-polarised): 56 s on 16 vCPUs (Intel Xeon).", "Together these used 27 vCPU-minutes."]}}